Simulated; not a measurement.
{"property": "XPS core-level shifts at a defect", "host": "bixbyite Y₂O₃", "formula": "Y2O3", "space_group": "Ia-3", "defect": "Zr on a site of Y next to an interstitial O", "symbol": "Zr_Y–O_i(-1)", "charge": -1, "series": ["Core-level shifts of Zr in bixbyite Y₂O₃", "Core-level shifts of the host's atoms around a guest on a site of Y next to an interstitial O in bixbyite Y₂O₃"], "method": "Every value is calculated by DFT, and not measured, in the plane-wave PAW program VASP 6.6.1. The cell has 160 sites, on a lattice from r²SCAN in our DFT code, with one mean-value k-point, a cutoff of 410 eV and the PAW files O, Y_sv and Zr_sv. The start is the lowest state of this charge in an earlier search of many sites, shapes and spins, in r²SCAN and HSE06. Its relaxation is in the meta-GGA r²SCAN, as a closed shell. That state's bonds, charges and core levels are used to choose at most three atoms, within 5.5 Å of the defect. On that structure, r²SCAN, the screened hybrid HSE06 and the GGA PBEsol give each one's binding energy as the difference of two total energies (ΔSCF), without and with a whole core hole. Its electron leaves the cell, the valence electrons relax, and the atoms and the other core electrons are held. The hole has no spin, and there is no spin–orbit coupling. Such an energy holds a constant of the PAW file, so only its shift is given, from a reference in the same supercell. Our own code aligns each cell with the perfect one by its far atoms' core levels, and takes out the potential of a charged defect's images, as Kumagai and Oba's point charges (Phys. Rev. B 89, 195205) in the crystal's calculated static permittivity. Bader charges are from critic2, with the smooth valence density summed in the whole density's basins, so they can differ from all-electron ones. The warm-ups start from neutral atoms' density, which in a charged cell draws a harmless warning from VASP's mixer (BRMIX).", "definitions": "A positive shift is to a higher binding energy. It's that between two peaks of one sample, with one Fermi level, in the limit of few defects. A defect that moves the Fermi level also moves all the peaks together, which isn't counted. A charged defect's own potential is counted, with no screening by free carriers or by a nearby defect of the other sign. The initial-state part is from the Kohn–Sham core level in the ground state, and the screening part is the rest, which is negative where the electrons screen the hole better than at the reference. The final state is the one that an SCF with a closed shell reached, and there are no satellites, widths or intensities. Few atoms lie beside a dilute defect, so a shift doesn't show that its peak could be seen. A small v is a vacancy.", "lab_check": "This method missed its lab check, whose mark was a mean miss of 25%. On 36 shifts of a host's atom with one or two known bonds changed, r²SCAN's mean miss was 0.63 eV, or 56% of the measured shifts' mean size (59% in HSE06 and 52% in PBEsol). Of the 34 that were measured at 0.3 eV or more, it gave 33 the right sign and 1 almost no shift, but it gave the smaller shift of Si–H in silicon the wrong sign. All are lines of O, C, Si, Ge or As, so no metal's line was checked, and none was measured at a lone defect in a bulk crystal. They are of the same bond at a surface, at an interface or in a film, where its strain, screening and charge differ. Our shift was too large in 13 of the 14 where our defect was charged (mostly O–H), and too small in 15 of the 22 where it was neutral. On 6 shifts between two forms of a guest, mostly in heavily doped or implanted samples, r²SCAN's mean miss was 2.55 eV (89%), with every sign right. Most of that miss is from two shifts in SiO₂ between forms of opposite charge, which it made about 2.5 times too large.", "known_error": "In our tests in r²SCAN, a cell about twice as large moved 35 shifts at 16 charged defects by a mean 0.02 eV (1.5% of their mean size) and at most 0.08, and 12 shifts at 6 neutral ones by a mean 0.04 eV (6%) and at most 0.15, at a deep defect in silicon. A cutoff of 600 eV with harder PAW files for the light elements moved 20 shifts by a mean 0.01 eV (0.7%). Like atoms' core levels in the perfect cells differ by up to 0.04 eV, and mostly by under 0.01, so a shift of under 0.1 eV means little. Searching 61 defects again, with three times the random moves, found a lower state at 7 of their 183 stable charges (4%).", "lines": [{"line": "Zr 3d", "atom": "Zr2", "which": "the defect's own Zr", "neighbours_in_r²SCAN": "7 O at 2.06 to 2.48 Å", "Bader_charge_in_r²SCAN_e": 2.63, "against": "the line of Zr_Y(+1) in the same crystal", "shift_eV": {"r²SCAN": -0.62, "HSE06": -0.66, "PBEsol": -0.58}, "agreement_between_methods": "The three methods agree on the sign. They span 0.08 eV, or 13% of their mean size.", "parts_in_r²SCAN_eV": {"initial_state": -0.56, "screening": -0.06}, "alignment_and_images_included_in_r²SCAN_eV": -0.42, "reference_sites_in_r²SCAN": [{"neighbours": "6 O at 2.11 to 2.21 Å", "Bader_charge_e": 2.61}]}, {"line": "O 1s", "atom": "O1", "which": "part of the defect itself, on no site of O's own or sharing one", "neighbours_in_r²SCAN": "1 Zr at 2.06 Å, 3 Y at 2.26 to 2.29 Å and 4 O at 2.51 to 2.65 Å", "Bader_charge_in_r²SCAN_e": -1.36, "against": "the line of O in the perfect crystal", "shift_eV": {"r²SCAN": -0.73, "HSE06": -0.74, "PBEsol": -0.64}, "agreement_between_methods": "The three methods agree on the sign. They span 0.10 eV, or 14% of their mean size.", "parts_in_r²SCAN_eV": {"initial_state": -0.74, "screening": 0.01}, "alignment_and_images_included_in_r²SCAN_eV": -0.15, "reference_sites_in_r²SCAN": [{"neighbours": "4 Y at 2.25 to 2.33 Å", "Bader_charge_e": -1.47}]}, {"line": "Y 3d", "atom": "Y8", "which": "the Y whose bonds the defect changes most, or one of several such, which is on or near a site of its own, 2.3 Å from the nearest part of the defect", "neighbours_in_r²SCAN": "7 O at 2.25 to 2.45 Å", "Bader_charge_in_r²SCAN_e": 2.22, "against": "the line of Y on the same kind of site in the perfect crystal", "shift_eV": {"r²SCAN": -0.32, "HSE06": -0.35, "PBEsol": -0.31}, "shift_from_the_mean_line_of_all_its_sites_eV": {"r²SCAN": -0.35, "HSE06": -0.38, "PBEsol": -0.33}, "agreement_between_methods": "The three methods agree on the sign. They span 0.04 eV, or 12% of their mean size.", "parts_in_r²SCAN_eV": {"initial_state": -0.3, "screening": -0.02}, "alignment_and_images_included_in_r²SCAN_eV": -0.15, "reference_sites_in_r²SCAN": [{"share": 0.25, "neighbours": "6 O at 2.28 Å", "Bader_charge_e": 2.21, "shift_from_the_mean_eV": 0.08}, {"is_this_atom's": true, "share": 0.75, "neighbours": "6 O at 2.25 to 2.33 Å", "Bader_charge_e": 2.2, "shift_from_the_mean_eV": -0.03}]}], "structure_in_r²SCAN": {"shape": "One O lies between the sites, with 1 Zr at 2.06 Å, 3 Y at 2.26 to 2.29 Å and 6 O at 2.51 to 2.72 Å. One Zr lies 0.30 Å from a 6-fold site of Y, with 7 O at 2.06 to 2.48 Å. Those two atoms are 2.06 Å apart. The site of Y that holds Zr is of kind 2 of 2, which has 6 O at 2.25 to 2.33 Å in the perfect crystal.", "largest_force_eV_per_Å": 0.02, "triplet_above_the_closed_shell_at_this_structure_and_k_point_eV": 4.83, "nearest_and_most_shifted_atoms": {"columns": "atom, x, y and z (Å from the defect's middle), Bader charge (e), and initial-state shift (eV; O 1s, Y 3d and Zr 3d) from its own site in the perfect crystal, or for one of the defect's own atoms from its reference", "rows": ["O1 0.675 -0.607 0.488 -1.36 -0.74", "Zr2 -0.675 0.607 -0.488 +2.63 -0.56", "O3 0.713 1.982 0.366 -1.42 -0.15", "O4 0.694 -0.038 -1.989 -1.42 -0.27", "O5 -1.793 -0.553 0.962 -1.41 -0.23", "O6 -1.990 -0.637 -1.821 -1.45 +0.01", "Y7 2.058 -1.730 -0.904 +2.22 -0.28", "Y8 -0.347 -2.101 1.864 +2.22 -0.30", "Y9 2.036 0.646 1.834 +2.22 -0.21", "O10 -2.002 2.157 0.560 -1.45 -0.09", "O11 -1.561 2.145 -2.225 -1.46 -0.38", "O12 1.234 -3.196 0.584 -1.44 -0.55", "O13 0.661 -0.597 3.194 -1.45 -0.45", "O14 3.392 -0.725 0.593 -1.45 -0.45", "Y15 -3.147 -1.844 -0.297 +2.19 -0.25", "Y16 -0.455 -1.467 -3.327 +2.19 -0.23", "Y17 2.203 -4.534 2.005 +2.20 -0.41", "O18 -2.075 -2.990 3.357 -1.47 -0.39", "O19 3.569 -3.462 -1.810 -1.47 -0.41"]}, "references": {"Zr_Y(+1)": "One Zr lies on a 6-fold site of Y, with 6 O at 2.11 to 2.21 Å. The site of Y that holds Zr is of kind 2 of 2, which has 6 O at 2.25 to 2.33 Å in the perfect crystal."}, "primitive_cell_Å": ["5.3045 5.3045 5.3045", "5.3045 -5.3045 -5.3045", "-5.3045 5.3045 -5.3045"], "supercell_matrix": [[-1, 1, 0], [0, -1, 1], [1, 2, 1]], "nearest_image_Å": 15}, "run_times": ["r²SCAN relaxation in VASP, with core levels and a triplet's single point, 2 runs (160 to 161 atoms): 1,080 to 1,650 s each on 16 vCPUs (AMD EPYC, Intel Xeon).", "r²SCAN relaxation of the perfect cell in VASP, with core levels and Bader charges (160 atoms): 566 s on 16 vCPUs (AMD EPYC).", "r²SCAN single point in VASP, and its Bader charges in critic2, 3 runs (160 to 161 atoms): 595 to 779 s each on 16 vCPUs (AMD EPYC, Intel Xeon).", "r²SCAN single points without a core hole and with each, in VASP, from a semilocal warm-up, 4 runs (160 to 161 atoms): 897 to 3,636 s each on 16 vCPUs (AMD EPYC, Intel Xeon).", "HSE06 single point without a core hole, in VASP, from a semilocal warm-up, 3 runs (160 to 161 atoms): 3,100 to 3,844 s each on 16 vCPUs (AMD EPYC, Intel Xeon).", "HSE06 single point with a core hole, in VASP, from a semilocal warm-up, 7 runs (160 to 161 atoms): 2,647 to 4,524 s each on 16 vCPUs (AMD EPYC, Intel Xeon).", "PBEsol single points without a core hole and with each, in VASP, from a semilocal warm-up, 4 runs (160 to 161 atoms): 494 to 1,552 s each on 16 vCPUs (AMD EPYC, Intel Xeon).", "PBEsol single point without a core hole, in VASP, from a semilocal warm-up (160 atoms): 256 s on 16 vCPUs (AMD EPYC)."]}